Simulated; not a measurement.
{"formula": "NdBi", "space_group": "Fm-3m", "property": "relaxed structure and formation energy", "method": {"name": "r²SCAN+rVV10", "program": "our DFT code", "known_error": "On compounds with a large volume per atom in our tests, it missed measured formation enthalpies by 0.06 eV per atom and volumes by 1.7% on average. Its competing phases and elements may have used one too. Put on one zero, their energies agreed within 0.13 meV per atom in nine of ten, but about one magnetic run in fifty ended in another state."}, "notes": ["A learned potential took the relaxation's first steps, and DFT finished it. No distortion of lower symmetry was looked for, except any that an order of spins or orbitals brings, so the crystal may be unstable against one.", "The values with spin–orbit coupling rest on a further run, with no atom moved. All the others leave it out. In our tests on six compounds, our DFT code and VASP differed by 0.01 eV per atom on average in the coupling's effect on the formation energy. The coupling's change in the states at the Fermi level is from a coarse mesh of k-points, which in our tests left it up to 0.06 per eV per atom off.", "The hull is built from a list of measured and predicted phases of these elements, in the same method. Most of those were relaxed by a learned potential and then loosely by DFT, which in a few left the potential's cell as it was.", "The states at the Fermi level are averaged over about 0.1 eV.", "The formation energy is relative to double hcp Nd and rhombohedral Bi.", "Our list of phases has no other structure of this formula, so none was compared.", "Nd is calculated as trivalent, with its 4f electrons held in the core, so their moment and levels are left out. Its PAW file is pslibrary's, regenerated with an added f projector that was set by agreement with VASP.", "Holding 4f in the core leaves false steps in formation energy from one lanthanide to the next. The energy above the hull mostly cancels these steps. A frozen 4f shell overstates the lanthanides' contraction. In our r²SCAN tests against measured cells, insulators' volumes were typically 2% too large with Pr or Nd and 1 to 2% too small with Dy to Tm, against 0.5% too large with Y, La or Lu.", "Its values with spin–orbit coupling are our DFT code's without it, plus the changes that VASP finds in r²SCAN, since our DFT code can't add it with our PAW files that hold 4f electrons in the core."], "values": {"formation_energy_eV_per_atom": -1.213, "energy_above_hull_meV_per_atom": 0, "band_gap_eV": 0.0, "states_at_fermi_level_per_eV_per_atom": 0.12, "unenhanced_sommerfeld_coefficient_mJ_per_K2_per_mol_of_atoms": 0.28, "density_g_per_cm3": 8.66, "volume_Å3_per_atom": 33.86, "magnetic_order_without_4f_moments": "none", "formation_energy_with_spin_orbit_eV_per_atom": -1.198, "band_gap_with_spin_orbit_eV": 0.0, "states_at_fermi_level_with_spin_orbit_per_eV_per_atom": 0.17, "dimensions_of_bonding": 3, "is_polar": false, "nearest_neighbours_Å": {"Nd–Bi": 3.24}, "neighbours": {"Nd": "6 Bi at 3.24 Å [octahedron]", "Bi": "6 Nd at 3.24 Å [octahedron]"}, "lowest_mixture_of_other_formulas": [{"formula": "Nd4Bi3", "space_group": "I-43d", "share_of_atoms": 0.7, "formation_energy_eV_per_atom": -1.049, "structure_is_from": "the Materials Project"}, {"formula": "NdBi2", "space_group": "Cmce", "share_of_atoms": 0.3, "formation_energy_eV_per_atom": -0.791, "structure_is_by_analogy": true}], "energy_above_that_mixture_meV_per_atom": -241}, "measured": ["Measured at an unlisted temperature: a = 6.424 Å (Wyckoff, Crystal Structures, volume 1, 1963; COD 9008686). The relaxed volume is 2.2% larger.", "The measured enthalpy of formation is −1.155 ± 0.022 eV per atom, at room temperature, by direct calorimetry, taken here to be of the form with space group Fm-3m (quoted by Im et al., Acta Materialia, 2021).", "The measured magnetic order is antiferromagnetic, of type I, with a propagation vector along [001], at low temperature (quoted by Honma et al., arXiv:2406.13639, 2024). The calculation holds the 4f electrons of Nd in the core, and so leaves out their moments.", "The measured Néel temperature is 24 K (quoted by Kushnirenko et al., arXiv:2305.17085, 2023). The calculation holds the 4f electrons of Nd in the core, and so leaves out their moments.", "A measured enthalpy of formation is usually for about 298 K, and from the elements in their standard states. It includes zero-point motion and the heat that the compound and its elements take up from 0 K, which a calculated formation energy leaves out.", "A real order can be non-collinear, or repeat over a longer distance than any of the few arrangements that are calculated.", "Measured: formation enthalpy -222.9 kJ/mol, or -1.155 eV per atom (give or take 0.022, at room temperature, by direct calorimetry).", "Measured: formation enthalpy -222.9 kJ/mol (give or take 0.022, at room temperature, by direct calorimetry).", "Measured: volume 33.14 Å³/atom (diffraction)."], "structure": {"cell": {"a": 6.47}, "sites": [["Nd", "4a", 0, 0, 0], ["Bi", "4b", 0.5, 0.5, 0.5]], "relaxed_in": "r²SCAN+rVV10", "before_relaxation": {"source": "a measured one from the Crystallography Open Database", "space_group": "Fm-3m", "cell": {"a": 6.424}, "sites": [["Nd", "4a", 0, 0, 0], ["Bi", "4b", 0.5, 0.5, 0.5]]}}, "notes_on_the_results": {"notes": ["The relaxed crystal is itself among the listed phases, one from the Materials Project, and the Materials Project or the COD lists a sample in its space group.", "No lower state came from starting with parallel spins.", "Its electrons could fill whole bands, but these overlap the next by at least 1.03 eV."]}, "run_times": {"relaxation_and_ground_state": ["Our DFT code, r²SCAN+rVV10 single point, 4 runs (2 atoms): from 5 s to 6 s (both of those: 9×9×9 k-mesh, spin-polarised, light settings) on 4 vCPUs (AMD EPYC), summing to 22 s.", "Our DFT code, r²SCAN+rVV10 relaxation, 2 runs (2 atoms): 7 s (11×11×11 k-mesh, 4 steps) and 10 s (15×15×15 k-mesh, 3 steps) on 4 vCPUs (AMD EPYC).", "Our DFT code, r²SCAN+rVV10 single point with band energies (2 atoms, 9×9×9 k-mesh, bands at 108 k-points): 5 s on 4 vCPUs (AMD EPYC)."]}}